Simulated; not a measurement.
{"formula": "BaTe4Cl6", "space_group": "P-1", "property": "relaxed structure and formation energy", "method": {"name": "r²SCAN+rVV10", "program": "dft"}, "notes": ["The values with spin–orbit coupling rest on a further run, with no atom moved. All the others leave it out.", "The hull is built from a list of measured and predicted phases of these elements, in the same method. Most of those were relaxed by a learned potential and then loosely by DFT, which in a few left the potential's cell as it was.", "A label such as Te1 counts that element's sites, in the structure's order.", "The formation energy is relative to bcc Ba, trigonal Te and Cl₂ molecules.", "Our list of phases has no other structure of this formula, so none was compared.", "The gap of a halide in r²SCAN+rVV10 is typically 25 to 35% too narrow, by our tests."], "caution": "Some of these results are doubtful; see the notes after them.", "values": {"formation_energy_eV_per_atom": -1.089, "energy_above_hull_meV_per_atom": 113, "cohesive_energy_eV_per_atom": 2.92, "band_gap_eV": 1.84, "gap_is_direct": false, "least_direct_gap_eV": 1.89, "density_g_per_cm3": 3.91, "volume_Å3_per_atom": 33.22, "magnetic_order": "none", "formation_energy_with_spin_orbit_eV_per_atom": -1.088, "band_gap_with_spin_orbit_eV": 1.82, "least_direct_gap_with_spin_orbit_eV": 1.86, "dimensions_of_bonding": 3, "is_polar": false, "nearest_neighbours_Å": {"Te–Cl": 2.51, "Te–Te": 2.74, "Ba–Cl": 2.97}, "neighbours": {"Ba": "8 Cl at 2.97 to 3.53 Å", "Te1": "3 Cl (1 at 2.51, 1 at 2.80 and 1 at 2.89 Å) and 2 Te at 2.74 and 2.80 Å", "Te2": "2 Te at 2.74 and 2.80 Å and 1 Cl at 3.08 Å", "Cl1": "2 Te at 2.80 and 3.08 Å and 1 Ba at 3.12 Å", "Cl2": "1 Te at 2.89 Å and 1 Ba at 2.97 Å", "Cl3": "1 Te at 2.51 Å and 2 Ba at 3.38 and 3.53 Å"}, "lowest_mixture_of_other_formulas": [{"formula": "Te3Cl2", "space_group": "P2_1/c", "share_of_atoms": 0.545, "formation_energy_eV_per_atom": -0.421, "structure_is_from": "the Materials Project"}, {"formula": "BaCl2", "space_group": "Pnma", "share_of_atoms": 0.273, "formation_energy_eV_per_atom": -3.03, "structure_is_from": "the Materials Project"}, {"formula": "TeCl4", "space_group": "C2/c", "share_of_atoms": 0.182, "formation_energy_eV_per_atom": -0.803, "structure_is_from": "the Materials Project"}], "energy_above_that_mixture_meV_per_atom": 113}, "structure": {"cell": {"a": 6.188, "b": 7.924, "c": 8.524, "alpha": 67.62, "beta": 71.32, "gamma": 79.96}, "sites": [["Ba", "1a", 0, 0, 0], ["Te", "2i", 0.2354, 0.6709, 0.4885], ["Te", "2i", 0.4262, 0.3927, 0.3487], ["Cl", "2i", 0.0187, 0.5785, 0.1994], ["Cl", "2i", 0.1747, 0.9356, 0.6589], ["Cl", "2i", 0.4173, 0.911, 0.2029]], "relaxed_in": "r²SCAN+rVV10", "before_relaxation": {"source": "a calculated one from the Alexandria database", "space_group": "P-1", "cell": {"a": 6.851, "b": 8.468, "c": 9.196, "alpha": 62.89, "beta": 71, "gamma": 73.25}, "sites": [["Ba", "1a", 0, 0, 0], ["Te", "2i", 0.229, 0.6537, 0.4757], ["Te", "2i", 0.4792, 0.3721, 0.3641], ["Cl", "2i", 0.0035, 0.5911, 0.2468], ["Cl", "2i", 0.2365, 0.9002, 0.7035], ["Cl", "2i", 0.3609, 0.9009, 0.1956]]}}, "notes_on_the_results": {"notes": ["DFT reaches this structure both by itself and after a learned potential has taken the relaxation's first steps. No distortion of lower symmetry was looked for, except any that an order of spins or orbitals brings, so the crystal may be unstable against one.", "The crystal's relaxation moved far from the starting structure.", "Through its 8 Cl, Ba shares edges with 2 Ba, and corners with 10 Te. Through its 3 Cl, Te1 shares corners with 4 Ba and 1 Te (Te–Cl–Te 84°). Through its 1 Cl, Te2 shares corners with 1 Ba and 1 Te (Te–Cl–Te 84°).", "No moments survive from a start with parallel spins.", "The band gap is indirect, from a point near k = (0.32, 0.05, 0.48) to a point near k = (−0.25, 0.37, 0.28). The least direct gap lies at a point near k = (0.29, 0.04, 0.15). Here k is in the reciprocal axes of the conventional cell."], "on_the_method": {"known_error": "On compounds with a large volume per atom in our tests, it missed measured formation enthalpies by 0.06 eV per atom and volumes by 1.7% on average. Its competing phases and elements may have used any of our builds. Put on one zero, their energies agreed within 0.13 meV per atom in nine of ten, but about one magnetic run in fifty ended in another state."}}, "run_times": {"relaxation_and_ground_state": ["The learned potential PET-MAD, first guess at the structure, which DFT may not use (11 atoms): 15 s on 4 vCPUs (Intel Xeon).", "r²SCAN+rVV10 single point, 2 runs (11 atoms, spin-polarised): 13 s (36 k-points) and 16 s (24 k-points) on 16 vCPUs (Intel Xeon).", "r²SCAN+rVV10 single point (11 atoms, 24 k-points): 9 s on 4 vCPUs (Intel Xeon).", "r²SCAN+rVV10 relaxation, 5 runs (11 atoms): from 5 s (36 k-points, 2 steps) to 17 s (24 k-points, 8 steps) on 16 vCPUs, summing to 60 s.", "r²SCAN+rVV10 single point with band energies, 3 runs (11 atoms, 36 k-points): from 5 s (bands at 45 k-points) to 16 s (bands at 82 k-points) on 16 vCPUs, summing to 33 s.", "r²SCAN+rVV10+SOC single point with band energies (11 atoms, 24 k-points, bands at 15 k-points): 18 s on 16 vCPUs (Intel Xeon).", "Together these used 39 vCPU-minutes."]}}